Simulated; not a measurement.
{"material": "amorphous SiO₂/largely crystalline HfO₂ with an oxide layer of 50% Ge and 50% Lu", "family": "dipole layers between amorphous silica and largely crystalline hafnia", "design": {"dopant": "Ge", "codopant": "Lu", "share": 50}, "added_cations_1e14_per_cm2": {"Ge": 3.63, "Lu": 3.63}, "method": "Learned potentials made this structure. NEP89 quenched the two films, and PET-MAD relaxed them, and then, with every mass set to 25 u, melted the middle of the stack at 5000 K, held it at 3200 K for 4.5 ps, cooled it to 1400 K in 9 ps and then to 100 K, and relaxed it. r²SCAN at 500 eV (PAW, Γ point, dipole correction) then relaxed it for up to 12 steps, towards 0.12 eV/Å. Atoms tagged 0 stayed where the potentials put them, and those tagged 2 moved as one body. The undoped stacks' and crystalline oxides' values were calculated beforehand in the DFT code, with the same PAW files. A threshold shift is the vacuum step of a blank, which is the same stack with a layer of HfO₂, less this stack's.", "check_against_measurements": "This method missed its check: for six elements, differences between mean shifts were 0.32 V off, where 0.25 was allowed and predicting no change gives 0.44. That supports a large change's direction, and not its size. The other quantities are unchecked. No measured shift was compared for Ge. No measured shift was compared for Lu.", "limits": "There is no silicon channel, gate metal or fixed charge, and the layer was put at the interface by hand. The potentials have no explicit long-range electrostatics. PET-MAD's energies favour large dipoles more than r²SCAN's do, so it probably exaggerates differences between layers. The slab's free faces can set its gap. The melt's height is fixed by an assumed volume for each oxide, which the added thickness mostly repeats.", "note": "This is one small glass. Its step scatters from glass to glass by 0.6 to 1.2 V, depending on the layer, so only the mean of many is a prediction. A state's shares are as the DFT code divides it among the atoms, and another division would give other shares.", "zero_of_the_shifts": "The blank only adds HfO₂ to HfO₂, which should shift nothing, yet its vacuum step lies 0.26 ± 0.05 V from that of the stack with no layer, for an unknown cause. So the zero of these shifts is unsure by about that much, and those from the blank were mostly more negative than the measured ones. This layer's mean shift is negative from the blank and positive from the stack with no layer, so the calculation doesn't show which way it moves a threshold.", "threshold_shift_of_all_cells_V": {"mean": -0.124, "standard_error": 0.075, "cells": 124, "mean_from_the_stack_with_no_layer": 0.142}, "r2SCAN": {"vacuum_step_hafnia_less_silica_eV": -1.313, "slab_gap_eV": 4.043, "highest_filled_state_shares": {"Si": 0.0, "O": 0.94, "Hf": 0.04, "Ge": 0.01, "Lu": 0.01}, "lowest_empty_state_shares": {"Si": 0.0, "O": 0.43, "Hf": 0.53, "Ge": 0.03, "Lu": 0.0}, "threshold_shift_V": -0.227, "largest_force_left_eV_per_angstrom": 0.061, "dopants": {"Ge": {"effective_coordination_number": 4.18, "oxygen_bond_angstrom": 1.787, "share_of_its_oxygens_on_Si": 0.13, "share_of_its_oxygens_on_Hf": 0.73}, "Lu": {"effective_coordination_number": 5.08, "oxygen_bond_angstrom": 2.186, "share_of_its_oxygens_on_Si": 0.75, "share_of_its_oxygens_on_Hf": 0.4}}, "Si_O_Si_bridges": 41, "oxygens_on_one_Si": 15, "O_O_bonds": 0}, "structure_from_the_learned_potentials": {"cell_angstrom": [10.5, 10.5, 30.0], "elements": "Si O Si O O O O Si Si Si O Si Si O O O O O Si O O O Si Si O O Si O O Si Si O Si O O O O O Si O O Si O O O O O Si Si O O O O Si Si O O O O O O Si Si O O O O Si O Si O O O Hf Hf O Hf Hf O Hf Hf O O O O O O O O O Hf Hf Hf O O O O O O O Hf Hf Hf Hf O O O O Hf O O O Hf O O Hf O O O O O Hf O O O O O Hf O O O O Hf O Hf Hf Hf Hf O O O O O Hf Ge O O Lu O O O Ge O O O Ge O O Ge O O O Lu Lu O Lu", "tags": "1111100100001101100111010101011000010011100001010010110000011100101110112221112112112111112221111212111212121111121222121121221211121111121112211111111111111111111111", "positions_angstrom": [[6.173, 6.595, 9.975], [7.32, 1.253, 14.528], [1.771, 4.466, 11.229], [3.612, 10.498, 11.742], [7.062, 0.664, 9.812], [4.228, 0.771, 6.426], [3.615, 0.023, 8.78], [10.063, 6.274, 10.528], [8.544, 1.323, 6.542], [1.654, 8.799, 7.046], [7.317, 7.693, 6.523], [6.32, 3.353, 6.578], [9.126, 7.24, 15.823], [7.519, 3.172, 10.416], [10.498, 6.438, 8.967], [9.0, 5.132, 11.054], [9.55, 7.737, 10.97], [3.289, 8.769, 6.877], [4.272, 9.977, 7.395], [3.845, 4.565, 16.764], [1.572, 0.991, 13.086], [6.867, 9.859, 17.662], [1.027, 1.058, 6.257], [6.487, 2.181, 9.65], [3.034, 5.487, 8.443], [5.226, 2.063, 10.758], [7.544, 6.204, 7.165], [1.095, 9.302, 11.87], [8.376, 9.32, 8.406], [4.805, 1.057, 12.05], [8.041, 3.99, 11.74], [3.107, 3.1, 7.552], [0.102, 6.146, 7.387], [7.594, 2.522, 5.993], [7.888, 10.376, 6.126], [8.674, 2.985, 12.89], [9.104, 5.886, 6.858], [1.35, 9.315, 8.588], [1.999, 0.169, 11.788], [9.556, 10.363, 10.496], [1.457, 3.965, 9.618], [2.081, 4.222, 8.087], [1.308, 1.248, 7.862], [0.946, 4.78, 7.08], [2.177, 1.953, 5.479], [0.976, 4.052, 12.739], [8.712, 1.345, 8.186], [6.363, 10.483, 14.234], [7.343, 9.203, 7.126], [6.665, 4.953, 6.585], [4.429, 2.157, 13.189], [1.139, 9.95, 5.999], [5.977, 0.11, 12.656], [3.916, 5.882, 9.706], [8.544, 0.18, 9.31], [5.803, 9.532, 7.518], [6.145, 2.661, 8.056], [0.892, 7.412, 6.737], [7.179, 6.339, 8.744], [2.675, 1.617, 15.392], [3.199, 5.52, 11.113], [8.662, 2.197, 14.357], [2.012, 0.276, 8.974], [4.918, 3.121, 5.741], [0.892, 5.928, 11.329], [10.025, 1.533, 5.897], [1.631, 0.875, 10.385], [9.949, 9.177, 11.575], [5.367, 5.077, 10.066], [3.613, 2.255, 6.252], [6.683, 7.212, 11.325], [9.272, 9.377, 12.99], [2.086, 9.69, 22.672], [9.092, 8.019, 23.803], [0.353, 5.582, 22.194], [0.691, 6.282, 20.211], [9.058, 2.708, 21.6], [2.362, 2.803, 13.674], [9.102, 4.592, 22.7], [4.006, 4.777, 18.878], [5.915, 8.638, 16.618], [7.343, 6.774, 23.93], [1.885, 9.932, 18.949], [3.948, 7.259, 16.088], [5.59, 1.626, 23.377], [1.602, 7.067, 14.856], [2.188, 9.576, 15.821], [7.325, 3.699, 21.135], [3.881, 3.774, 20.76], [5.546, 1.424, 19.633], [3.833, 0.291, 23.21], [7.334, 0.29, 23.221], [5.59, 8.027, 23.796], [0.336, 8.972, 20.635], [9.172, 7.013, 18.73], [10.18, 6.096, 16.408], [2.07, 1.9, 19.633], [3.845, 9.213, 24.513], [9.039, 4.433, 18.149], [9.093, 1.622, 23.393], [0.275, 5.722, 18.319], [1.983, 2.881, 16.975], [3.647, 0.506, 19.353], [3.853, 5.585, 22.193], [3.838, 6.351, 20.11], [2.092, 1.626, 23.375], [7.239, 6.431, 20.275], [2.081, 7.12, 21.996], [7.385, 5.893, 18.318], [3.779, 1.224, 21.408], [9.133, 1.918, 19.727], [5.911, 4.573, 18.614], [2.062, 2.679, 21.561], [5.603, 4.599, 22.69], [7.118, 9.17, 20.305], [0.332, 0.288, 23.22], [5.583, 7.119, 21.99], [3.842, 6.772, 23.933], [3.877, 9.051, 20.259], [0.338, 9.208, 24.521], [5.78, 6.094, 14.747], [5.563, 7.957, 20.144], [7.332, 9.212, 24.521], [1.735, 7.321, 17.939], [2.102, 4.596, 22.691], [0.343, 6.768, 23.939], [7.348, 1.187, 21.41], [7.358, 5.583, 22.192], [0.335, 3.693, 21.173], [6.798, 8.937, 14.604], [9.92, 1.285, 14.659], [5.592, 9.692, 22.661], [7.456, 0.663, 19.127], [9.767, 8.69, 15.869], [1.988, 8.08, 20.002], [8.976, 8.298, 20.218], [5.668, 2.528, 21.468], [2.089, 8.022, 23.801], [2.831, 3.213, 11.655], [7.647, 7.075, 16.56], [0.4, 1.162, 21.421], [9.095, 7.116, 21.995], [9.086, 9.686, 22.675], [0.292, 0.639, 19.461], [9.038, 2.871, 17.241], [3.606, 4.644, 13.977], [3.521, 1.577, 17.585], [7.102, 6.975, 13.38], [8.998, 6.603, 14.278], [1.882, 4.415, 18.362], [9.203, 9.974, 19.018], [4.26, 5.562, 15.352], [5.054, 10.439, 15.28], [4.216, 9.66, 17.539], [1.36, 3.795, 15.341], [2.261, 7.837, 16.264], [6.83, 4.738, 12.51], [0.17, 2.089, 17.536], [3.56, 0.279, 16.247], [5.782, 7.295, 18.255], [4.719, 7.286, 9.496], [7.686, 1.894, 17.57], [0.399, 5.449, 14.312], [0.205, 9.93, 14.459], [8.772, 3.379, 15.536], [4.763, 4.133, 12.113]]}, "structure_after_r2SCAN": {"cell_angstrom": [10.5, 10.5, 30.0], "elements": "Si O Si O O O O Si Si Si O Si Si O O O O O Si O O O Si Si O O Si O O Si Si O Si O O O O O Si O O Si O O O O O Si Si O O O O Si Si O O O O O O Si Si O O O O Si O Si O O O Hf Hf O Hf Hf O Hf Hf O O O O O O O O O Hf Hf Hf O O O O O O O Hf Hf Hf Hf O O O O Hf O O O Hf O O Hf O O O O O Hf O O O O O Hf O O O O Hf O Hf Hf Hf Hf O O O O O Hf Ge O O Lu O O O Ge O O O Ge O O Ge O O O Lu Lu O Lu", "tags": "1111100100001101100111010101011000010011100001010010110000011100101110112221112112112111112221111212111212121111121222121121221211121111121112211111111111111111111111", "positions_angstrom": [[6.151, 6.669, 9.925], [7.449, 1.344, 14.361], [1.789, 4.456, 11.17], [3.71, 10.495, 11.675], [7.076, 0.668, 9.824], [4.228, 0.771, 6.426], [3.615, 0.023, 8.78], [10.1, 6.325, 10.529], [8.544, 1.323, 6.542], [1.654, 8.799, 7.046], [7.317, 7.693, 6.523], [6.32, 3.353, 6.578], [9.33, 7.342, 15.593], [7.56, 3.21, 10.3], [10.498, 6.438, 8.967], [9.018, 5.186, 10.954], [9.584, 7.782, 10.991], [3.289, 8.769, 6.877], [4.272, 9.977, 7.395], [4.007, 4.616, 16.539], [1.668, 0.966, 13.007], [7.032, 9.974, 17.404], [1.027, 1.058, 6.257], [6.522, 2.187, 9.604], [3.034, 5.487, 8.443], [5.245, 2.116, 10.67], [7.544, 6.204, 7.165], [1.222, 9.271, 11.709], [8.376, 9.32, 8.406], [4.871, 1.096, 11.95], [8.092, 4.022, 11.612], [3.107, 3.1, 7.552], [0.102, 6.146, 7.387], [7.594, 2.522, 5.993], [7.888, 10.376, 6.126], [8.761, 3.004, 12.699], [9.104, 5.886, 6.858], [1.35, 9.315, 8.588], [2.1, 0.148, 11.716], [9.624, 10.39, 10.434], [1.424, 3.974, 9.592], [2.081, 4.222, 8.087], [1.308, 1.248, 7.862], [0.946, 4.78, 7.08], [2.177, 1.953, 5.479], [0.974, 3.946, 12.605], [8.712, 1.345, 8.186], [6.528, 10.564, 14.025], [7.343, 9.203, 7.126], [6.665, 4.953, 6.585], [4.49, 2.18, 13.098], [1.139, 9.95, 5.999], [6.121, 0.209, 12.464], [3.902, 5.937, 9.685], [8.544, 0.18, 9.31], [5.803, 9.532, 7.518], [6.145, 2.661, 8.056], [0.892, 7.412, 6.737], [7.179, 6.339, 8.744], [2.728, 1.656, 15.249], [3.18, 5.566, 11.073], [8.765, 2.318, 14.197], [2.012, 0.276, 8.974], [4.918, 3.121, 5.741], [0.89, 5.938, 11.391], [10.025, 1.533, 5.897], [1.684, 0.927, 10.37], [10.06, 9.232, 11.521], [5.36, 5.152, 10.036], [3.613, 2.255, 6.252], [6.68, 7.324, 11.242], [9.454, 9.556, 12.94], [2.291, 9.899, 22.35], [9.297, 8.228, 23.48], [0.558, 5.791, 21.871], [0.854, 6.51, 19.924], [9.265, 2.911, 21.282], [2.422, 2.821, 13.562], [9.307, 4.802, 22.377], [4.215, 4.971, 18.602], [6.075, 8.751, 16.365], [7.548, 6.983, 23.608], [2.091, 10.128, 18.643], [4.104, 7.324, 15.888], [5.796, 1.836, 23.054], [1.813, 7.123, 14.591], [2.384, 9.653, 15.572], [7.532, 3.899, 20.828], [4.082, 3.967, 20.462], [5.752, 1.597, 19.35], [4.038, 0.5, 22.887], [7.54, 0.5, 22.898], [5.795, 8.236, 23.473], [0.531, 9.183, 20.316], [9.354, 7.162, 18.418], [10.37, 6.175, 16.144], [2.281, 2.116, 19.265], [4.05, 9.422, 24.19], [9.23, 4.574, 17.904], [9.298, 1.832, 23.07], [0.467, 5.86, 18.059], [2.217, 3.009, 16.829], [3.863, 0.682, 19.068], [4.058, 5.795, 21.87], [4.039, 6.552, 19.819], [2.297, 1.836, 23.052], [7.439, 6.614, 19.968], [2.286, 7.329, 21.673], [7.574, 6.018, 18.029], [3.957, 1.427, 21.091], [9.323, 2.099, 19.426], [6.109, 4.703, 18.367], [2.261, 2.886, 21.23], [5.808, 4.808, 22.367], [7.328, 9.342, 20.018], [0.537, 0.498, 22.897], [5.788, 7.328, 21.667], [4.048, 6.981, 23.61], [4.082, 9.242, 19.982], [0.543, 9.418, 24.198], [5.913, 6.109, 14.577], [5.765, 8.146, 19.825], [7.537, 9.421, 24.198], [1.895, 7.476, 17.668], [2.307, 4.806, 22.368], [0.548, 6.977, 23.617], [7.555, 1.386, 21.095], [7.563, 5.792, 21.87], [0.536, 3.906, 20.838], [6.962, 9.017, 14.384], [10.043, 1.467, 14.583], [5.797, 9.901, 22.338], [7.65, 0.823, 18.827], [10.0, 8.768, 15.754], [2.185, 8.284, 19.689], [9.187, 8.47, 19.879], [5.88, 2.729, 21.145], [2.294, 8.231, 23.478], [2.907, 3.246, 11.558], [7.831, 7.169, 16.272], [0.627, 1.374, 21.095], [9.301, 7.325, 21.672], [9.291, 9.895, 22.352], [0.479, 0.82, 19.138], [9.23, 3.024, 16.98], [3.666, 4.721, 13.803], [3.827, 1.716, 17.302], [7.233, 6.988, 13.237], [9.202, 6.751, 14.039], [2.075, 4.602, 18.148], [9.396, 10.156, 18.698], [4.367, 5.643, 15.142], [5.194, 10.507, 15.031], [4.398, 9.754, 17.306], [1.515, 3.892, 15.205], [2.424, 7.926, 15.989], [6.898, 4.773, 12.394], [0.352, 2.236, 17.3], [3.736, 0.367, 16.023], [5.959, 7.401, 17.965], [4.692, 7.343, 9.45], [7.878, 2.027, 17.269], [0.558, 5.529, 14.063], [0.359, 10.123, 14.401], [8.873, 3.567, 15.3], [4.827, 4.168, 12.025]]}, "run_times": ["melt and quench of 2 cells with the learned potential PET-MAD, 64 runs (166 atoms): 2,081 to 5,269 s each on 4 vCPUs (AMD EPYC, Intel Xeon).", "r²SCAN relaxation, 128 runs (166 atoms): 111 to 739 s each on 16 vCPUs (AMD EPYC, Intel Xeon).", "HSE06 single point, 4 runs (166 atoms): 415 to 2,049 s each on 16 vCPUs (AMD EPYC, Intel Xeon)."]}